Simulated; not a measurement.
{"formula": "Ti3NbN4", "space_group": "Pm-3m", "property": "Bader charges", "method": {"name": "r²SCAN, with Bader's analysis of the density", "program": "our DFT code", "known_error": "In our tests on over 100 crystals, our DFT code's and VASP's mean charges of an element differed by 0.01 e in the median, and by about 0.3 e at most, in perchlorates, where our DFT code's match a calculation with all the electrons."}, "notes": ["A Bader charge is not an oxidation state: in a salt it's usually smaller, and in an alloy it also counts how the atoms share the space.", "Our own script averages the atoms' charges, and gives any maximum of the density on a bond between two like atoms of a non-metal or metalloid to those atoms.", "Electrons between the atoms, as in an electride, count as an atom's unless the density has a maximum there."], "values": {"mean_charges_e": {"Ti": 1.79, "Nb": 2.0, "N": -1.85}, "mean_basin_volumes_Å3": {"Ti": 7.9, "Nb": 10.3, "N": 11.2}}, "structure": {"cell": {"a": 4.285}, "sites": [["Ti", "3c", 0, 0.5, 0.5], ["Nb", "1a", 0, 0, 0], ["N", "1b", 0.5, 0.5, 0.5], ["N", "3d", 0.5, 0, 0]], "relaxed_in": "r²SCAN", "starting_structure": "an ordered model of a disordered alloy, made by putting other elements into a structure from the Materials Project or the Crystallography Open Database and relaxing it with the learned potential PET-OMat"}, "ground_state": {"method": "r²SCAN", "program": "our DFT code", "energy_above_hull_meV_per_atom": 61, "magnetic_order": "none"}, "run_times": {"this_property": ["Our DFT code, r²SCAN single point with Bader charges (8 atoms, 1,024 k-points): 7 s on 4 vCPUs (AMD EPYC)."]}}